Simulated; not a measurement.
{"formula": "Rh4PdPt2", "space_group": "R-3m", "property": "optical response and colour of a metal", "method": {"name": "r²SCAN", "program": "dft", "known_error": "In our tests on 21 metals, its reflectance near 633 nm missed the measured one by 4 percentage points in the median, but by 19 to 28 in copper, TiN and AuAl₂, and in an earlier test by 38 in VN."}, "notes": ["The spectrum is that of independent particles, without local fields or spin–orbit coupling. The free electrons' damping isn't calculated, but taken as 0.1 eV. The transitions between bands are smeared by 0.1 eV, and their lifetimes, which would smooth peaks and dips, are left out.", "A reflectance is a flat surface's at normal incidence, and the colour is that of its mirror reflection in daylight. They and ε are means over polarisations. The film is free-standing and has that mean ε, and the sunlight is AM1.5G. The sphere is far smaller than the wavelength, and a value for a range is a mean over photon energy.", "These are the figures of the magnetic order that is given, and can change much with that order. The plasma energy and colour can be far off if the moments are false.", "The lowest plasmon is taken as the first energy at which ε₁ rises through zero with an ε₂ under 2, or under 5 if that zero is sharp.", "The remaining notes are on the crystal's structure and ground state.", "The magnetic orders were compared without spin–orbit coupling, which is strong on Rh, and can change which is lowest."], "caution": "The crystal's structure or ground state is in some doubt; see the notes after the results.", "structure": {"cell": {"a": 2.728, "c": 46.787}, "sites": [["Rh", "6c", 0, 0, 0.1439], ["Rh", "6c", 0, 0, 0.2857], ["Pd", "3a", 0, 0, 0], ["Pt", "6c", 0, 0, 0.429]], "relaxed_in": "r²SCAN", "starting_structure": "a calculated one from the Alexandria database"}, "values": {"unscreened_plasma_energy_of_free_electrons_eV": 7.36, "least_unscreened_plasma_energy_over_polarisations_eV": 6.68, "polarisation_of_plasmon_and_onset": "across c", "lowest_plasmon_eV": null, "interband_onset_eV": null, "reflectance_percent": {"450 nm": 76, "550 nm": 80, "633 nm": 82, "650 nm": 82}, "permittivity_at_633_nm": {"ε1": -32, "ε2": 25}, "interband_ε2": {"0.5 eV": 212, "0.75 eV": 98, "1 eV": 62, "1.25 eV": 47, "1.5 eV": 37, "2 eV": 23, "3 eV": 13, "5 eV": 4.0}, "plasmonic_quality_−ε1/ε2_at_633_nm": 1.3, "colour_CIELAB": {"L*": 92, "a*": 0, "b*": 3, "C*": 3}, "sunlight_absorbed_by_an_opaque_piece_percent": 17, "daylight_through_a_10_nm_film_percent": 14, "width_of_hyperbolic_range_eV": 0.0, "absorption_of_a_small_sphere_in_water_um2_per_um3": {"400 to 700 nm": 7.8, "700 to 1350 nm": 1.4}, "mean_interband_ε2_from_800_to_2500_nm": 78}, "ground_state": {"method": "r²SCAN", "program": "dft", "energy_above_hull_meV_per_atom": 50, "magnetic_order": "ferromagnetic", "kind_of_order_is_decided_in_this_method": false}, "notes_on_the_results": {"notes": ["The free electrons' plasma energy is 7.36 eV (7.7 across c and 6.7 along c). The plasmon is given for light polarised across c, where the crystal conducts best. That polarisation's ε₁ first rises through zero at 8.25 eV, but with an ε₂ of 2.1 that is too damped to count as a plasmon. With such a loss a zero counts only if its width is under a fifth of its energy, and this one's width is 5.37 eV. That polarisation has no plasmon up to 24 eV.", "For light polarised across c, the ε₂ of the transitions between bands is already over 1 at 0.3 eV, the lowest energy that is looked at, so no onset is given.", "The absorption of a small sphere of it in water has no strong, clear peak between 0.5 and 5 eV, but rises to 113 μm² per μm³ by 5 eV. The sphere's plasmon needs ε₁ near −3.5 and a small ε₂.", "The remaining notes are on the crystal's structure and ground state.", "The magnetic order is undecided, since the lowest states are too close to rank with confidence. DFT often gives a metal weak moments that the real one lacks, so this one's may not be real."]}, "run_times": {"this_property": ["r²SCAN single point with independent-particle optics (7 atoms, 1,250 k-points, 625-point k-mesh for the optics, 135 bands, k·p interpolation between the k-points, spin-polarised): 68 s on 16 vCPUs (AMD EPYC)."]}}